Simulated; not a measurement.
{"formula": "Cu2MnBr8", "space_group": "P-1", "property": "refractive index and optical absorption", "method": {"name": "r²SCAN+U+rVV10 by independent particles, moved to HSE06's gap, without excitons, local fields, phonons or spin–orbit coupling", "program": "dft", "known_error": "We have no test on magnets, and in our tests on 54 other crystals with direct gaps over 1.2 eV, it missed the refractive index measured below the gap by 3% on average."}, "notes": ["HSE06 can hold up moments and open a false gap in a compound that is really a metal, as many with one d electron or a mixed valence are.", "The onsets share the error of HSE06's gap. In our tests on 44 magnetic insulators of 3d metals, HSE06 missed the measured gap, mostly an edge of absorption, by 0.7 eV on average, and was usually too wide.", "The remaining notes are on the crystal's structure and ground state.", "r²SCAN binds monovalent Cu in halides too weakly against divalent Cu and the metal, by 0.3 to 0.5 eV for each Cu atom in our tests against measurement. So it makes the real CuCl, CuBr and CuI unstable, and halides with less Cu too stable.", "r²SCAN+U+rVV10 can choose the wrong magnetic order, or give one to a crystal that really has none."], "caution": "Some of these results are doubtful; see the notes after them.", "values": {"refractive_index_at_long_wavelengths": 2.51, "electronic_permittivity": 6.3, "refractive_index_at_589_nm": 2.2, "refractive_index_at_589_nm_by_polarisation": {"at 56° from a": 1.91, "at 39° from b": 1.92, "at 41° from a": 2.7}, "birefringence_at_long_wavelengths": 1.281, "birefringence_at_589_nm": 0.797, "abbe_number": null, "onset_of_direct_absorption_at_1_per_μm_eV": 1.53, "onset_above_band_gap_eV": 0.03, "onset_of_direct_absorption_at_10_per_μm_eV": 1.63, "direct_absorption_at_589_nm_per_μm": 15, "efficiency_of_an_ideal_solar_cell_0.5_μm_thick_by_direct_absorption_percent": 30.8}, "structure": {"cell": {"a": 6.451, "b": 7.073, "c": 7.263, "alpha": 82.47, "beta": 66.69, "gamma": 89.67}, "sites": [["Cu", "2i", 0.4338, 0.7653, 0.1184], ["Mn", "1a", 0, 0, 0], ["Br", "2i", 0.0494, 0.8176, 0.3257], ["Br", "2i", 0.1924, 0.3298, 0.0389], ["Br", "2i", 0.355, 0.5836, 0.4593], ["Br", "2i", 0.4108, 0.8925, 0.8006]], "relaxed_in": "r²SCAN+U+rVV10 (U = 1.7 eV on Mn)", "starting_structure": "a calculated one from the Alexandria database"}, "ground_state": {"method": "r²SCAN+U+rVV10", "program": "dft", "energy_above_hull_meV_per_atom": 67, "magnetic_order": "antiferromagnetic"}, "notes_on_the_results": {"notes": ["Every transition is moved up by 0.98 eV, which makes the least direct gap 1.53 eV, as in HSE06. The band gap in HSE06 is 1.50 eV, and without phonons nothing is absorbed between the two.", "The transition across r²SCAN+U+rVV10's least direct gap is weak: its Kane energy 2|p|²/m is 0.15 eV, as a mean over polarisations. The first transition at that point whose mean Kane energy is 1 eV or more lies 2.77 eV higher. But absorption is strong just above that gap, so the transition across the least direct gap doesn't describe the edge.", "Some polarisation reaches 1 per μm at 1.53 eV, and at 1.76 eV all of them do, a spread of 0.23 eV. The first polarisation lies at 43° from c and the last at 30° from b, 88° apart.", "Up to 9 eV, the mean ε₂, smoothed by 0.1 eV, has peaks of 6.7 at 1.8 eV, 7.8 at 2.7 eV and 4.0 at 4.4 eV.", "Light of 589 nm lies above the direct gap, so the index there is the real part of a complex one, which we haven't tested and which can change fast with the wavelength. The mean index rises by 0.6857 from 656 to 486 nm, for an Abbe number of 1.7, which doesn't count, since the crystal absorbs at or near those wavelengths.", "Sunlight (AM1.5G) offers 29.0 mA/cm² above the band gap of 1.50 eV, of which a film 500 nm thick on a mirror, with no reflection at its front, absorbs 27.8. With only the radiative loss of a perfect absorber with that gap, a film's efficiency would be 30.8%. That is as uncertain as the absorption near the edge.", "The shift exceeds the gap that it corrects, so the strength of the absorption near the edge is uncertain. Where that absorption is strong, the index is uncertain too, even at long wavelengths. In a magnet one shift for all transitions is crude, and those within an ion's own shell, which colour many such crystals, are missing. Local fields would lower the index and the absorption most for light polarised perpendicular to its layers. In our tests on four layered semiconductors, that index less the one within the layers was 0.2 to 0.6 too high, so a large birefringence may be half the real one, and a small one many times too small or of the wrong sign.", "The remaining notes are on the crystal's structure and ground state.", "The crystal's relaxation began in space group C2/m with 11 atoms in the primitive cell, and didn't keep that symmetry.", "Against the structure on which the magnetic orders were first compared, the lowest one's relaxation strains the crystal by up to 19.8% and shifts atoms by up to 0.79 Å.", "The crystal has moments on Cu, which has no U, and in our tests on such compounds the gap in r²SCAN+U+rVV10 was typically a third of HSE06's."]}, "run_times": {"this_property": ["HSE06 single point with band energies (22 atoms, 18 k-points, bands at 10 k-points, spin-polarised): 53 s on 32 vCPUs (Intel Xeon).", "r²SCAN+U+rVV10 single point with independent-particle optics (22 atoms, 72 k-points, 227 bands, k·p interpolation between the k-points, spin-polarised): 4.5 min on 16 vCPUs (Intel Xeon).", "r²SCAN+U+rVV10 single point with independent-particle optics (22 atoms, 72 k-points, 1 k-point for the optics, 44 empty bands, spin-polarised): 82 s on 16 vCPUs (Intel Xeon).", "Together these used 2.0 vCPU-hours."]}}